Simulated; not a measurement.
{"formula": "Sr3Au2Sn3", "space_group": "Cmcm", "property": "Mössbauer parameters", "of": {"nucleus": "119Sn"}, "method": {"name": "r²SCAN", "program": "dft", "known_error": "In our tests its isomer shifts missed 27 measured ones by 0.12 mm/s on average, and its splittings were typically a quarter off, and too large for tin(II)."}, "notes": ["The parameters are for atoms at rest. Velocities are for the γ ray of 23.87 keV. The splitting has the sign of eQVzz, for the excited level's tabulated quadrupole moment Q of −132 mb (Stone, IAEA, INDC(NDS)-0833, 2021). A site's number counts its element's sites in the structure's order.", "The isomer shift is against CaSnO₃ or SnO₂, from the density at the nucleus by a straight line that is fitted to the measured shifts of 27 sites. How well it ranks similar crystals hasn't been tested.", "Spin–orbit coupling is left out, which can move the gradients at and beside Au and Sn. In our tests it moved some heavy elements' by next to nothing, and Bi's in Bi₂Se₃ by over half."], "values": {"sites": {"Sn1": {"isomer_shift_mm_per_s": 1.93, "quadrupole_splitting_mm_per_s": -0.95, "Vzz_1e21_V_per_m2": 11.3, "asymmetry": 0.29, "Vzz_axis": "along c"}, "Sn2": {"isomer_shift_mm_per_s": 2.04, "quadrupole_splitting_mm_per_s": -1.14, "Vzz_1e21_V_per_m2": 13.7, "asymmetry": 0.14, "Vzz_axis": "at 75° to its shortest bond (to Au)"}}, "mean_isomer_shift_mm_per_s": 2.0}, "structure": {"cell": {"a": 4.819, "b": 11.593, "c": 16.259}, "sites": [["Sr", "4c", 0, 0.1282, 0.25], ["Sr", "8f", 0, 0.4062, 0.1098], ["Au", "8f", 0, 0.3021, 0.6037], ["Sn", "4c", 0, 0.8318, 0.25], ["Sn", "8f", 0, 0.1201, 0.0354]], "relaxed_in": "r²SCAN", "starting_structure": "a calculated one from the Alexandria database"}, "ground_state": {"method": "r²SCAN", "program": "dft", "energy_above_hull_meV_per_atom": 33, "magnetic_order": "none"}, "notes_on_the_results": {"notes": ["By Löwdin's projections, Sn1's valence shell holds 1.35 s and 3.21 p electrons, of which the p orbital along the axis of Vzz holds 0.97 electrons, and the two across it 1.12 each on average; Sn2's valence shell holds 1.42 s and 2.95 p electrons, of which the p orbital along the axis of Vzz holds 0.85 electrons, and the two across it 1.05 each on average. These counts move charge from anions to cations, so they compare only between sites with like neighbours, and to about 0.03 electron. In our tests an imbalance of under 0.2 electron followed the gradient poorly. In a few test crystals an s electron was worth about +3.6 mm/s of shift, and a p electron −0.4."]}, "run_times": {"this_property": ["r²SCAN single point with electric field gradients, 2 runs (16 atoms): 13 s (240 k-points) and 17 s (480 k-points) on 16 vCPUs (AMD EPYC).", "r²SCAN single point (16 atoms, 240 k-points): 23 s on 16 vCPUs (AMD EPYC).", "Together these used 14 vCPU-minutes."]}}